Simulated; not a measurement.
{"formula": "AlWO4", "space_group": "C2/m", "property": "shifts of the vibrations at Γ with pressure", "method": {"name": "harmonic modes at Γ, from force constants by perturbation theory in r²SCAN+U, in cells with 2% less and more volume, with the shape and atoms relaxed", "program": "The DFT code, with our own scripts for the modes and their slopes", "known_error": "In our tests on 14 insulators without moments, half of 62 measured slopes, all under 10 cm⁻¹ per GPa, were met within 0.4, and nine in ten within 1.1."}, "notes": ["A Grüneisen parameter is −d ln ν/d ln V, and a slope is that times the frequency over the bulk modulus, both at zero pressure and 0 K.", "In our tests, two codes' Grüneisen parameters differed by up to 0.15 for lines above 170 cm⁻¹, and mostly by up to 0.4 for those from 90 to 150, and none under 90 was compared. For a line near 90 cm⁻¹ that pressure softens fast, they were −5.9 and −4.4.", "Polar modes are taken at their transverse frequencies.", "The cell's angles change too, so the axes' changes needn't add up to the volume's.", "The values leave out spin–orbit coupling.", "The remaining notes are on the crystal's structure and ground state.", "In our tests on oxides, the gap in r²SCAN with a U missed measured ones by 0.5 eV on average, and was about as often too wide as too narrow."], "caution": "The crystal's structure or ground state is in some doubt; see the notes after the results.", "structure": {"cell": {"a": 9.114, "b": 5.726, "c": 4.563, "beta": 92.34}, "sites": [["Al", "4i", 0.2393, 0, 0.5107], ["W", "4g", 0, 0.272, 0], ["O", "4i", 0.0972, 0, 0.8008], ["O", "4i", 0.3849, 0, 0.2219], ["O", "8j", 0.1506, 0.2544, 0.3028]], "relaxed_in": "r²SCAN+U (U = 3 eV on W)", "starting_structure": "a measured one from the Crystallography Open Database"}, "values": {"highest_mode_slope_cm-1_per_GPa": 4.7, "highest_mode_gruneisen_parameter": 1.37, "least_gruneisen_parameter_of_modes_from_50_cm-1": -4.1, "modes": [{"frequency_cm-1": 158, "symmetry": "Bg", "allowed_in": "Raman", "gruneisen_parameter": 1.1, "slope_cm-1_per_GPa": 0.7, "kinetic_energy_and_motion": "W 96%"}, {"frequency_cm-1": 163, "symmetry": "Bg", "allowed_in": "Raman", "gruneisen_parameter": 0.9, "slope_cm-1_per_GPa": 0.6, "kinetic_energy_and_motion": "W 95%"}, {"frequency_cm-1": 163, "symmetry": "Ag", "allowed_in": "Raman", "gruneisen_parameter": -4.1, "slope_cm-1_per_GPa": -2.6, "kinetic_energy_and_motion": "O 100%"}, {"frequency_cm-1": 165, "symmetry": "Au", "allowed_in": "infrared", "gruneisen_parameter": 0.5, "slope_cm-1_per_GPa": 0.3, "kinetic_energy_and_motion": "O 38%, Al 32%, W 29%"}, {"frequency_cm-1": 255, "symmetry": "Ag", "allowed_in": "Raman", "gruneisen_parameter": 1.09, "slope_cm-1_per_GPa": 1.1, "kinetic_energy_and_motion": "W 48%, Al 32%, O 21%"}, {"frequency_cm-1": 259, "symmetry": "Bu", "allowed_in": "infrared", "gruneisen_parameter": 1.02, "slope_cm-1_per_GPa": 1.0, "kinetic_energy_and_motion": "O 80%"}, {"frequency_cm-1": 289, "symmetry": "Ag", "allowed_in": "Raman", "gruneisen_parameter": 0.54, "slope_cm-1_per_GPa": 0.6, "kinetic_energy_and_motion": "O 42%, Al 37%, W 22%"}, {"frequency_cm-1": 322, "symmetry": "Bg", "allowed_in": "Raman", "gruneisen_parameter": 0.36, "slope_cm-1_per_GPa": 0.4, "kinetic_energy_and_motion": "O 99%"}, {"frequency_cm-1": 324, "symmetry": "Bu", "allowed_in": "infrared", "gruneisen_parameter": 0.26, "slope_cm-1_per_GPa": 0.3, "kinetic_energy_and_motion": "O 95%"}, {"frequency_cm-1": 342, "symmetry": "Au", "allowed_in": "infrared", "gruneisen_parameter": 0.52, "slope_cm-1_per_GPa": 0.7, "kinetic_energy_and_motion": "O 100%"}, {"frequency_cm-1": 348, "symmetry": "Bu", "allowed_in": "infrared", "gruneisen_parameter": 0.45, "slope_cm-1_per_GPa": 0.6, "kinetic_energy_and_motion": "O 72%, W 21%"}, {"frequency_cm-1": 361, "symmetry": "Ag", "allowed_in": "Raman", "gruneisen_parameter": 0.8, "slope_cm-1_per_GPa": 1.1, "kinetic_energy_and_motion": "Al 54%, O 43%"}, {"frequency_cm-1": 411, "symmetry": "Ag", "allowed_in": "Raman", "gruneisen_parameter": 2.26, "slope_cm-1_per_GPa": 3.5, "kinetic_energy_and_motion": "Al 69%, W 26%; stretches Al–O"}, {"frequency_cm-1": 430, "symmetry": "Bg", "allowed_in": "Raman", "gruneisen_parameter": 1.46, "slope_cm-1_per_GPa": 2.4, "kinetic_energy_and_motion": "O 100%; stretches Al–O"}, {"frequency_cm-1": 433, "symmetry": "Bu", "allowed_in": "infrared", "gruneisen_parameter": 2.67, "slope_cm-1_per_GPa": 4.4, "kinetic_energy_and_motion": "Al 79%, O 19%; stretches Al–O"}, {"frequency_cm-1": 436, "symmetry": "Au", "allowed_in": "infrared", "gruneisen_parameter": 1.91, "slope_cm-1_per_GPa": 3.2, "kinetic_energy_and_motion": "Al 50%, O 49%; stretches Al–O"}, {"frequency_cm-1": 455, "symmetry": "Bu", "allowed_in": "infrared", "gruneisen_parameter": 1.12, "slope_cm-1_per_GPa": 1.9, "kinetic_energy_and_motion": "Al 83%; stretches Al–O"}, {"frequency_cm-1": 496, "symmetry": "Bg", "allowed_in": "Raman", "gruneisen_parameter": 1.43, "slope_cm-1_per_GPa": 2.7, "kinetic_energy_and_motion": "O 56%, Al 42%; stretches W–O and Al–O"}, {"frequency_cm-1": 498, "symmetry": "Ag", "allowed_in": "Raman", "gruneisen_parameter": 0.56, "slope_cm-1_per_GPa": 1.1, "kinetic_energy_and_motion": "O 100%"}, {"frequency_cm-1": 500, "symmetry": "Au", "allowed_in": "infrared", "gruneisen_parameter": 1.7, "slope_cm-1_per_GPa": 3.2, "kinetic_energy_and_motion": "O 98%; stretches W–O"}, {"frequency_cm-1": 523, "symmetry": "Bu", "allowed_in": "infrared", "gruneisen_parameter": 1.52, "slope_cm-1_per_GPa": 3.0, "kinetic_energy_and_motion": "O 97%; stretches Al–O"}, {"frequency_cm-1": 524, "symmetry": "Bg", "allowed_in": "Raman", "gruneisen_parameter": 1.54, "slope_cm-1_per_GPa": 3.1, "kinetic_energy_and_motion": "O 53%, Al 46%; stretches Al–O"}, {"frequency_cm-1": 529, "symmetry": "Ag", "allowed_in": "Raman", "gruneisen_parameter": 1.38, "slope_cm-1_per_GPa": 2.8, "kinetic_energy_and_motion": "O 94%; stretches Al–O"}, {"frequency_cm-1": 564, "symmetry": "Au", "allowed_in": "infrared", "gruneisen_parameter": 1.63, "slope_cm-1_per_GPa": 3.5, "kinetic_energy_and_motion": "O 92%; stretches W–O and Al–O"}, {"frequency_cm-1": 570, "symmetry": "Bg", "allowed_in": "Raman", "gruneisen_parameter": 1.21, "slope_cm-1_per_GPa": 2.6, "kinetic_energy_and_motion": "O 97%; stretches W–O"}, {"frequency_cm-1": 588, "symmetry": "Bu", "allowed_in": "infrared", "gruneisen_parameter": 1.96, "slope_cm-1_per_GPa": 4.4, "kinetic_energy_and_motion": "O 95%; stretches W–O"}, {"frequency_cm-1": 632, "symmetry": "Ag", "allowed_in": "Raman", "gruneisen_parameter": 2.17, "slope_cm-1_per_GPa": 5.2, "kinetic_energy_and_motion": "O 98%; stretches W–O and Al–O"}, {"frequency_cm-1": 651, "symmetry": "Bu", "allowed_in": "infrared", "gruneisen_parameter": 1.88, "slope_cm-1_per_GPa": 4.7, "kinetic_energy_and_motion": "O 98%; stretches Al–O and W–O"}, {"frequency_cm-1": 702, "symmetry": "Au", "allowed_in": "infrared", "gruneisen_parameter": 1.7, "slope_cm-1_per_GPa": 4.5, "kinetic_energy_and_motion": "O 100%; stretches W–O"}, {"frequency_cm-1": 741, "symmetry": "Ag", "allowed_in": "Raman", "gruneisen_parameter": 1.82, "slope_cm-1_per_GPa": 5.1, "kinetic_energy_and_motion": "O 98%; stretches W–O and Al–O"}, {"frequency_cm-1": 768, "symmetry": "Bg", "allowed_in": "Raman", "gruneisen_parameter": 1.32, "slope_cm-1_per_GPa": 3.9, "kinetic_energy_and_motion": "O 91%; stretches W–O"}, {"frequency_cm-1": 807, "symmetry": "Bu", "allowed_in": "infrared", "gruneisen_parameter": 1.57, "slope_cm-1_per_GPa": 4.8, "kinetic_energy_and_motion": "O 94%; stretches W–O"}, {"frequency_cm-1": 895, "symmetry": "Ag", "allowed_in": "Raman", "gruneisen_parameter": 1.37, "slope_cm-1_per_GPa": 4.7, "kinetic_energy_and_motion": "O 100%; stretches W–O and Al–O"}], "bulk_modulus_GPa": 263, "percent_change_of_axes_for_1_percent_of_volume": {"a": 0.37, "b": 0.27, "c": 0.36}}, "ground_state": {"method": "r²SCAN+U", "program": "dft", "energy_above_hull_meV_per_atom": 0, "magnetic_order": "none"}, "notes_on_the_results": {"notes": ["A separate calculation of its harmonic spectrum, by frozen waves, found no imaginary mode at its own wavevectors.", "The remaining notes are on the crystal's structure and ground state.", "One compound that might be among its lowest competing phases, W₈O₂₁ (from the Materials Project, space group Pbam, with 116 atoms in its primitive cell), went uncalculated, so the energy above the hull may be too low."]}, "run_times": {"this_property": ["r²SCAN+U relaxation in a fixed cell, 7 runs (12 atoms, 320 k-points): from 9 s (3 steps) to 23 s (7 steps) on 16 vCPUs (AMD EPYC), summing to 1.7 min.", "r²SCAN+U DFPT Γ-point phonons with their ground state, 3 runs (12 atoms, 120 k-points): 2.3 to 3.4 min each on 16 vCPUs (AMD EPYC), summing to 8.2 min.", "Together these used 2.6 vCPU-hours."]}}